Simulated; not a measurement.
{"formula": "HfTe2", "space_group": "P-3m1", "property": "relaxed structure and ground state", "method": {"name": "BLYP", "program": "dft", "in_general": "The crystal is relaxed with density functional theory in a plane-wave PAW code, using BLYP, a GGA functional, with spin. DFT starts from a learned potential's guess (PET-MAD or PET-OMat) where that lies near the starting structure, and from the starting structure too where the guess goes far. A few collinear magnetic orders are tried wherever a moment survives, and the relaxation keeps the starting symmetry unless such an order lowers it. All this is at 0 K, for perfectly ordered crystals, without zero-point energy, spin–orbit coupling, a Hubbard U or long-range dispersion forces.", "caveats": ["Spin–orbit coupling, which is left out, may narrow or close this gap. In our tests on 257 tellurides, pooled over methods from PBE and r²SCAN to hybrids and G₀W₀, it took 0.2 eV off the gap in the median, and up to 0.6."]}, "caution": "Some of these results are doubtful; see the notes after them.", "values": {"volume_Å3_per_atom": 60.41, "density_g_per_cm3": 3.97, "formation_energy_eV_per_atom": -0.893, "band_gap_eV": 0.13, "least_direct_gap_eV": 0.72, "magnetic_order": "none"}, "structure": {"cell": {"a": 4.125, "c": 12.3}, "sites": [["Hf", "1a", 0, 0, 0], ["Te", "2d", "1/3", "2/3", 0.1411]], "relaxed_in": "BLYP", "starting_structure": "a calculated one from the Materials Project", "before_relaxation": {"space_group": "P-3m1", "cell": {"a": 3.992, "c": 7.032}, "sites": [["Hf", "1a", 0, 0, 0], ["Te", "2d", "1/3", "2/3", 0.2473]]}}, "notes_on_the_results": {"notes": ["Relaxed HfTe₂: space group P-3m1, 3 atoms in the primitive cell, 60.41 Å³ per atom, 3.97 g/cm³", "Neighbours: Hf has 6 Te at 2.95 Å [HfTe₆ octahedron]. Te has 3 Hf at 2.95 Å.", "The strongest bonds, judged by their lengths, form layers.", "DFT ends in this structure from a learned potential's guess, which lay near the starting structure.", "Formation energy: −0.893 eV per atom, from hcp Hf (space group P6_3/mmc) and trigonal Te (space group P3_121).", "Magnetism: no moments survive from a start with parallel spins.", "Band gap (BLYP): 0.13 eV, indirect, from Γ to L. The least direct gap is 0.72 eV, at Γ. Spin–orbit coupling, which is left out, may narrow or close this gap. In our tests on 257 tellurides, pooled over methods from PBE and r²SCAN to hybrids and G₀W₀, it took 0.2 eV off the gap in the median, and up to 0.6."], "on_the_method": {"caveats": ["Its layers, chains or molecules are all but unbound in this functional, so its volume probably depends on where the relaxation stopped."]}}, "run_times": {"this_calculation": ["BLYP single point, 4 runs (3 atoms): from 4 s (288 k-points, cell with vacuum) to 6 s (72 k-points, spin-polarised, cell with vacuum, light settings) on 4 vCPUs (AMD EPYC), summing to 20 s.", "BLYP relaxation, unconverged (3 atoms, 450 k-points, 30 steps): 47 s on 4 vCPUs (AMD EPYC).", "BLYP relaxation, 2 runs (3 atoms, 225 k-points, 2 steps): 5 s each on 4 vCPUs (AMD EPYC).", "BLYP single point with band energies, 2 runs (3 atoms, 144 k-points): 5 s (bands at 40 k-points) and 7 s (bands at 123 k-points) on 4 vCPUs (AMD EPYC).", "Together these used 5.9 vCPU-minutes."]}}